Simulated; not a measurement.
{"property": "binding energies and charge levels of a defect pair", "host": "hexagonal La₂O₃", "formula": "La2O3", "space_group": "P-3m1", "defect": "Ge on a site of La next to a vacancy of La", "symbol": "Ge_La–v_La", "method": "The defects' values and the gaps are calculated by DFT, and not measured. The main ones are the hybrid HSE06's, with PBE0's and r²SCAN's beside them where those were obtained. The program is the DFT code (and for some runs version 0.2.0), a plane-wave PAW code, at 420 eV, with one mean-value k-point in each supercell. In every functional the cell is held at r²SCAN's lattice, and the host's sites and the distances between them are r²SCAN's. At each charge r²SCAN relaxed many starts in the small cell (sites, bonds made or broken, spins and random moves), and the best of those in the main cell. HSE06 then relaxed the best few at the charges that might be stable, with further starts where a carrier might settle on one atom. PBE0, whose gap is wider, relaxed HSE06's lowest states again. Charged cells have Kumagai and Oba's correction (Phys. Rev. B 89, 195205), by our own code, with the static permittivity. Band edges are the perfect crystal's in the same functional, a hybrid's from a coarse mesh plus r²SCAN's change to a fine one, and they aren't shifted to the measured gap. As a check of the size, r²SCAN's lowest structures were relaxed again in the large cell. There is no spin–orbit coupling, dispersion term or vibrational energy. Each run's spin is collinear and fixed. Open shells with no net spin were tried only on dangling bonds in a covalent crystal, or where some moments had turned over by themselves. Holes on separate anions were mostly tried only with parallel spins, so their net spin is undecided.", "known_error": "Against 60 measured levels of pairs, most of them in Si and none a deep one in an oxide, this method's HSE06 missed by 0.09 eV on average and by at most 0.42, so close levels or spins may be in the wrong order, and 14 of the 60 came out metastable or at or beyond a band's edge. Against 18 measured binding energies HSE06 missed by 0.21 eV on average and by at most 0.74, nearly always binding too strongly. Other functionals' values weren't checked against measurements. Levels in wide-gap oxides and nitrides are probably less sure, since they move with the share of exact exchange. The large cell moved about 95% of r²SCAN's levels and bindings by 0.09 eV or less, though it tends to move a layered host's further. Searching 61 defects again, with three times the random moves, found a lower state in HSE06 for 5 of them, by 0.2 to 0.5 eV, and at 7 of 183 stable charges.", "definitions": "The two parts are nearest neighbours of their kinds of site, and an interstitial lies beside its partner or on an atom beside it. A binding energy is the separate parts' energy less the pair's, so it's positive where they attract. At a fixed charge the parts share it in the cheapest way that their counted states allow, which may leave a hole (h⁺) or an electron (e⁻) to the crystal. At a given Fermi level each has its own stable charge, and electrons come and go at that level. A neutral defect is the lowest of its neutral state and its charged ones with their carriers given to the crystal, at the band's edge or self-trapped. Each charge has the lowest sites, shape and spin that were found for it, so a level may join states on unlike sites. Levels are thermodynamic. Stable charges, structures and unlabelled values are HSE06's. A level at or just beyond an edge is of a localised state, and may lie inside the real gap, above all where HSE06's is too narrow. Another functional's values are for the same charges, from its own valence band, and may lie outside its own gap. They're left out where no such state was obtained in it, or its lowest isn't counted. A state isn't counted if a carrier has over 30% of its weight spread on the far half of the atoms, so shallow, hydrogen-like levels are missing, and such a donor or acceptor shows as charged across the gap. Nor is one in which the host breaks down at an extreme charge, by joining its anions with more holes than the parts bring or by further atoms leaving their sites, though most that have a milder charge's shape do count, as do most pairs with v_O at +2. Such states weren't searched in full. A state's energy is its cell's less the perfect cell's, with its electrons exchanged at the valence band's top and no reservoir for its atoms. Its nearest atoms are in Å from its middle. An atom's moment is the spin in its share of the cell, which can be a neighbour's dangling bond's. A small v is a vacancy.", "notes_with_values_in_HSE06_unless_they_name_another_method": ["Some of these results are doubtful; see the notes after them."], "band_gap_eV": {"HSE06": 5.31, "PBE0": 6.05, "r2SCAN": 4.23}, "binding_energies": {"at_fixed_charge": [{"reaction": "Ge_La(+1) + v_La(0) → Ge_La–v_La(+1)", "binding_eV": {"HSE06": 0.58, "PBE0": 0.6, "r2SCAN": 0.6, "r2SCAN_in_the_large_cell": 0.51}}, {"reaction": "Ge_La(+1) + v_La(-1) → Ge_La–v_La(0)", "binding_eV": {"HSE06": 0.4, "PBE0": 0.41, "r2SCAN": 0.58, "r2SCAN_in_the_large_cell": 0.59}}, {"reaction": "Ge_La(+1) + v_La(-3) → Ge_La–v_La(-2)", "binding_eV": {"HSE06": 0.79, "PBE0": 0.8, "r2SCAN": 0.93, "r2SCAN_in_the_large_cell": 0.96}}, {"reaction": "Ge_La(-1) + v_La(-3) → Ge_La–v_La(-4)", "binding_eV": {"HSE06": 0.08, "PBE0": 0.09, "r2SCAN": 0.1, "r2SCAN_in_the_large_cell": -0.02}}, {"reaction": "Ge_La(-3) + v_La(-3) → Ge_La–v_La(-6)", "doubt": "Undecided, since in HSE06 it would move by +0.3 eV with the rearranged states that aren't counted.", "binding_eV": {"HSE06": -0.72, "PBE0": -0.72, "r2SCAN": -0.74, "r2SCAN_in_the_large_cell": -0.56}}], "by_fermi_level_in_HSE06": [{"fermi_level": "the host's own trapped hole's", "reaction": "Ge_La(+1) + v_La(0) → Ge_La–v_La(+1)", "binding_eV": {"HSE06": 0.58}}, {"fermi_level": "mid-gap", "reaction": "Ge_La(+1) + v_La(-3) → Ge_La–v_La(-2)", "binding_eV": {"HSE06": 0.79}}, {"fermi_level": "the conduction band's bottom", "reaction": "Ge_La(-3) + v_La(-3) → Ge_La–v_La(-6)", "doubt": "Undecided, since in HSE06 it would move by +0.3 eV with the rearranged states that aren't counted.", "binding_eV": {"HSE06": -0.72}}], "between_neutral_defects_in_HSE06": {"binding_eV": {"HSE06": 3.35}, "with_their_carriers_in_the_crystal": []}}, "stable_charges_in_HSE06": [1, 0, -2, -4, -6], "charge_transition_levels": [{"transition": "(+1/0)", "above_valence_band_eV": {"HSE06": 1.27, "PBE0": 1.65, "r2SCAN": 0.46, "r2SCAN_in_the_large_cell": 0.4}, "below_conduction_band_in_HSE06_eV": 4.04}, {"transition": "(0/-2)", "above_valence_band_eV": {"HSE06": 1.34, "PBE0": 1.72, "r2SCAN": 0.53, "r2SCAN_in_the_large_cell": 0.51}, "below_conduction_band_in_HSE06_eV": 3.96}, {"transition": "(-2/-4)", "above_valence_band_eV": {"HSE06": 3.74, "PBE0": 4.14, "r2SCAN": 3.05, "r2SCAN_in_the_large_cell": 3.13}, "below_conduction_band_in_HSE06_eV": 1.56}, {"transition": "(-4/-6)", "above_valence_band_eV": {"HSE06": 4.89, "PBE0": 5.3, "r2SCAN": 4.22, "r2SCAN_in_the_large_cell": 4.1}, "below_conduction_band_in_HSE06_eV": 0.41}], "levels_of_metastable_charges_between": [{"transition": "(0/-1)", "above_valence_band_eV": {"HSE06": 1.67, "r2SCAN": 0.7}, "below_conduction_band_in_HSE06_eV": 3.64}, {"transition": "(-1/-2)", "above_valence_band_eV": {"HSE06": 1.02, "r2SCAN": 0.36}, "below_conduction_band_in_HSE06_eV": 4.29}, {"transition": "(-2/-3)", "above_valence_band_eV": {"HSE06": 4.51, "r2SCAN": 3.79}, "below_conduction_band_in_HSE06_eV": 0.79}, {"transition": "(-3/-4)", "above_valence_band_eV": {"HSE06": 2.97, "r2SCAN": 2.31}, "below_conduction_band_in_HSE06_eV": 2.33}, {"transition": "(-5/-6)", "above_valence_band_eV": {"HSE06": 4.45, "r2SCAN": 3.9}, "below_conduction_band_in_HSE06_eV": 0.86}], "parts_alone": {"Ge_La": {"stable_charges_in_HSE06": [1, -1, -3], "charge_transition_levels": [{"transition": "(+1/-1)", "above_valence_band_eV": {"HSE06": 3.39, "PBE0": 3.78, "r2SCAN": 2.64, "r2SCAN_in_the_large_cell": 2.64}, "below_conduction_band_in_HSE06_eV": 1.92}, {"transition": "(-1/-3)", "above_valence_band_eV": {"HSE06": 4.49, "PBE0": 4.89, "r2SCAN": 3.8, "r2SCAN_in_the_large_cell": 3.84}, "below_conduction_band_in_HSE06_eV": 0.81}], "levels_of_metastable_charges_between": [{"transition": "(+1/0)", "above_valence_band_eV": {"HSE06": 4.03, "r2SCAN": 3.18}, "below_conduction_band_in_HSE06_eV": 1.27}, {"transition": "(0/-1)", "above_valence_band_eV": {"HSE06": 2.75, "r2SCAN": 2.09}, "below_conduction_band_in_HSE06_eV": 2.56}, {"transition": "(-1/-2)", "above_valence_band_eV": {"HSE06": 4.8, "PBE0": 5.19, "r2SCAN": 4.14, "r2SCAN_in_the_large_cell": 4.2}, "below_conduction_band_in_HSE06_eV": 0.51}, {"transition": "(-2/-3)", "above_valence_band_eV": {"HSE06": 4.19, "PBE0": 4.59, "r2SCAN": 3.47, "r2SCAN_in_the_large_cell": 3.47}, "below_conduction_band_in_HSE06_eV": 1.11}]}, "v_La": {"stable_charges_in_HSE06": [0, -1, -3], "charge_transition_levels": [{"transition": "(0/-1)", "above_valence_band_eV": {"HSE06": 1.08, "PBE0": 1.46, "r2SCAN": 0.44, "r2SCAN_in_the_large_cell": 0.48}, "below_conduction_band_in_HSE06_eV": 4.23}, {"transition": "(-1/-3)", "above_valence_band_eV": {"HSE06": 1.54, "PBE0": 1.91, "r2SCAN": 0.71, "r2SCAN_in_the_large_cell": 0.69}, "below_conduction_band_in_HSE06_eV": 3.77}], "levels_of_metastable_charges_between": [{"transition": "(-1/-2)", "above_valence_band_eV": {"HSE06": 2.1, "PBE0": 2.47, "r2SCAN": 1.03, "r2SCAN_in_the_large_cell": 0.99}, "below_conduction_band_in_HSE06_eV": 3.21}, {"transition": "(-2/-3)", "above_valence_band_eV": {"HSE06": 0.98, "PBE0": 1.36, "r2SCAN": 0.39, "r2SCAN_in_the_large_cell": 0.39}, "below_conduction_band_in_HSE06_eV": 4.33}]}}, "states": [{"method": "HSE06", "charge": 1, "stable_for_fermi_levels_eV": [0.0, 1.27], "net_spin_μB": 1, "structure": "One O lies between the sites, with 1 O at 1.31 Å and 2 La at 2.58 to 2.82 Å. One Ge lies 0.87 Å from a 7-fold site of La, with 4 O at 1.74 to 1.81 Å. A 7-fold site of La is empty, 1.65 Å from the O and 4.07 Å from the Ge. A 4-fold site of O is empty, 1.92 Å from the O and 4.59 Å from the Ge. The two empty sites are 2.37 Å apart. Those two atoms are 3.62 Å apart. Of the host's other atoms, these have drawn together: La–O from 3.67 to 2.93 Å. Its largest moments, in μB, are 0.54 on O and 0.43 on O.", "energy_eV": {"HSE06": 8226.693}, "of_which_Kumagai_Oba_correction_eV": -0.337, "nearest_atoms": ["O 0.14 0.43 0.87", "Ge 0.61 -2.82 -0.65", "O 0.65 -0.42 1.73", "O -0.95 -2.10 -0.43", "O 0.67 -4.56 -0.35", "O 2.10 -1.91 -0.35", "O 0.64 -2.80 -2.46", "La 2.65 0.59 0.27", "O -3.46 1.84 -0.52", "La 0.56 4.25 0.32", "O 0.61 3.87 -2.04", "O 2.43 0.67 -2.07", "O 2.27 2.71 1.44", "La 0.63 1.83 -3.17", "La 0.55 1.93 3.22", "O -3.52 -0.81 1.84", "O -1.21 3.32 1.79", "O -1.34 0.65 -2.94", "O -1.36 0.66 3.79", "La -1.44 -1.64 -2.98", "La 2.62 -1.54 -3.01", "La 0.62 -5.11 -3.12", "La -1.50 -1.65 3.13", "O 2.95 -4.02 1.81", "O -1.70 -4.08 1.86", "La -3.34 1.74 3.16"], "next_state_found": {"method": "HSE06", "higher_by_eV": {"HSE06": 0.22}, "net_spin_μB": 1, "structure": "One O lies between the sites, with 1 O at 1.46 Å and 2 La at 2.40 to 2.49 Å. One O lies between the sites, with 1 Ge at 1.78 Å, 2 O at 2.28 to 2.86 Å and 3 La at 2.71 to 3.14 Å. One Ge lies 0.45 Å from a 7-fold site of La, with 4 O at 1.77 to 1.80 Å. A 7-fold site of La is empty, 1.95 Å from the O, 3.69 Å from the O and 4.15 Å from the Ge. A 4-fold site of O is empty, 3.74 Å from the O, 1.50 Å from the O and 2.80 Å from the Ge. A 4-fold site of O is empty, 1.97 Å from the O, 3.17 Å from the O and 2.52 Å from the Ge. Its largest moments, in μB, are 0.67 on O and 0.30 on O."}}, {"method": "HSE06", "charge": 0, "stable_for_fermi_levels_eV": [1.27, 1.34], "net_spin_μB": 0, "structure": "One O lies between the sites, with 1 O at 1.46 Å and 2 La at 2.40 to 2.48 Å. One O lies between the sites, with 1 Ge at 1.77 Å, 3 La at 2.65 to 2.88 Å and 6 O at 2.87 to 3.19 Å. One Ge lies on a 7-fold site of La, with 4 O at 1.77 to 1.81 Å. A 7-fold site of La is empty, 1.95 Å from the O, 3.37 Å from the O and 4.00 Å from the Ge. A 4-fold site of O is empty, 3.76 Å from the O, 1.15 Å from the O and 2.63 Å from the Ge. A 4-fold site of O is empty, 2.00 Å from the O, 3.00 Å from the O and 2.43 Å from the Ge.", "energy_eV": {"HSE06": 8227.959}, "of_which_Kumagai_Oba_correction_eV": 0, "nearest_atoms": ["O 0.63 -0.56 2.32", "O -0.41 -0.05 -1.84", "Ge 1.12 0.82 -1.64", "O 1.05 -1.73 3.08", "O 0.83 2.36 -0.78", "O 2.34 -0.22 -0.83", "O 2.16 1.45 -2.97", "La -1.01 -2.62 -1.65", "La -2.94 0.73 -1.63", "La 2.90 -0.52 1.56", "La 0.77 2.99 1.60", "O -3.12 0.74 0.64", "La 0.85 0.66 4.47", "O -1.10 -2.81 0.63", "O 1.13 -1.97 -3.32", "La -1.09 -0.41 -4.62", "O -1.28 2.24 -3.39", "O -2.90 -1.45 -3.14", "O 2.77 1.75 2.81", "O -3.41 -1.73 3.03", "O -1.10 2.26 2.96", "O -1.17 -0.38 5.05", "La 0.80 -3.83 1.36", "La -1.23 -2.67 4.36", "O 2.86 -2.72 0.74", "O 2.86 -0.50 5.14"], "next_state_found": {"method": "HSE06", "higher_by_eV": {"HSE06": 0.11}, "net_spin_μB": 0, "structure": "One O lies between the sites, with 1 Ge at 1.73 Å, 3 La at 2.58 to 3.28 Å and 6 O at 2.68 to 3.24 Å. One O lies between the sites, with 4 La at 2.37 to 2.61 Å and 2 O at 2.95 to 2.96 Å. One O lies between the sites, with 1 O at 1.46 Å and 2 La at 2.41 to 2.46 Å. One Ge lies 0.54 Å from a 7-fold site of La, with 4 O at 1.73 to 1.80 Å. A 4-fold site of O is empty, 2.50 Å from the O, 5.41 Å from the O and 1.91 Å from the O. A 4-fold site of O is empty, 4.20 Å from the O, 1.09 Å from the O and 5.94 Å from the O. A 6-fold site of O is empty, 1.44 Å from the O, 2.32 Å from the O and 3.10 Å from the O. A 7-fold site of La is empty, 3.25 Å from the O, 4.57 Å from the O and 1.98 Å from the O. Of the host's other atoms, these have drawn together: O–La from 3.67 to 2.80 Å."}}, {"method": "HSE06", "charge": -1, "stable_for_fermi_levels_eV": null, "net_spin_μB": 1, "structure": "One Ge lies 0.72 Å from a 7-fold site of La, with 4 O at 1.76 to 1.79 Å. A 7-fold site of La is empty, 3.28 Å from the Ge. Of the host's other atoms, these have drawn together: O–La from 3.67 to 2.95 Å. Its largest moments, in μB, are 0.84 on O.", "energy_eV": {"HSE06": 8229.624}, "of_which_Kumagai_Oba_correction_eV": 0.418}, {"method": "HSE06", "charge": -2, "stable_for_fermi_levels_eV": [1.34, 3.74], "net_spin_μB": 0, "structure": "One Ge lies 0.82 Å from a 7-fold site of La, with 4 O at 1.75 to 1.79 Å. A 7-fold site of La is empty, 3.18 Å from the Ge. Of the host's other atoms, these have drawn together: O–La from 3.67 to 3.09 Å.", "energy_eV": {"HSE06": 8230.644}, "of_which_Kumagai_Oba_correction_eV": 0.954, "nearest_atoms": ["Ge 0.95 -0.55 1.15", "O -0.46 0.25 1.81", "O 0.95 -0.55 -0.62", "O 1.00 -2.32 1.42", "O 2.50 0.32 1.40", "O -0.92 2.94 -0.40", "O -3.01 -0.68 -0.37", "O -3.22 1.84 -2.73", "O 1.32 1.87 -2.80", "O -1.02 -2.13 -2.74", "La 2.92 0.61 -1.27", "La 0.93 -2.83 -1.29", "O -0.97 0.51 -4.73", "O 1.13 2.08 3.59", "O 3.35 -1.87 3.51", "O -1.18 -2.06 3.66", "La -0.95 2.80 -4.09", "La -2.92 -0.62 -4.07", "La -0.87 2.76 1.90", "La 1.04 -0.54 -4.18", "La -2.85 -0.65 1.92"], "next_state_found": {"method": "HSE06", "higher_by_eV": {"HSE06": 0.04}, "net_spin_μB": 0, "structure": "One Ge lies 0.79 Å from a 7-fold site of La, with 4 O at 1.76 to 1.79 Å. A 7-fold site of La is empty, 3.20 Å from the Ge. Of the host's other atoms, these have drawn together: O–La from 3.67 to 3.09 Å."}}, {"method": "HSE06", "charge": -3, "stable_for_fermi_levels_eV": null, "net_spin_μB": 1, "structure": "One Ge lies on a 7-fold site of La, with 3 O at 1.78 to 1.82 Å. One O lies between the sites, with 4 La at 2.29 to 2.64 Å and 3 O at 2.83 to 2.88 Å. A 4-fold site of O is empty, 2.26 Å from the Ge and 1.03 Å from the O. A 7-fold site of La is empty, 3.99 Å from the Ge and 5.26 Å from the O. The two empty sites are 4.64 Å apart. Those two atoms are 3.29 Å apart. Of the host's other atoms, these have drawn together: La–O from 3.67 to 2.79 Å. Its largest moments, in μB, are 0.50 on Ge, 0.11 on O, 0.10 on O and 0.10 on O.", "energy_eV": {"HSE06": 8235.156}, "of_which_Kumagai_Oba_correction_eV": 1.502}, {"method": "HSE06", "charge": -4, "stable_for_fermi_levels_eV": [3.74, 4.89], "net_spin_μB": 0, "structure": "One Ge lies on a 7-fold site of La, with 3 O at 1.88 to 1.98 Å. One O lies between the sites, with 4 La at 2.29 to 2.56 Å and 3 O at 2.82 to 2.87 Å. A 4-fold site of O is empty, 2.48 Å from the Ge and 1.10 Å from the O. A 7-fold site of La is empty, 3.98 Å from the Ge and 5.31 Å from the O. The two empty sites are 4.64 Å apart. Those two atoms are 3.59 Å apart. Of the host's other atoms, these have drawn together: La–O from 3.67 to 2.81 Å.", "energy_eV": {"HSE06": 8238.13}, "of_which_Kumagai_Oba_correction_eV": 2.205, "nearest_atoms": ["Ge -0.47 -0.90 1.53", "O -0.50 -0.85 -2.06", "O 1.02 -0.27 0.58", "O -0.57 -2.68 0.75", "O -2.03 0.02 0.71", "La -0.50 -3.11 -1.67", "La -2.49 0.26 -1.71", "La 1.49 0.26 -1.66", "O 3.59 3.82 0.78", "La -0.53 -0.71 -4.61", "O -0.64 3.85 0.69", "O -0.67 1.63 -3.39", "O -2.81 -2.08 -3.18", "O 1.82 -2.08 -3.21", "O 3.54 1.15 3.06", "O 1.83 -2.19 3.02", "O -0.87 1.78 3.28", "O -2.84 -2.21 3.00", "O 1.46 5.28 3.07", "O 1.49 2.59 -1.73", "O 1.47 2.67 5.08", "La 1.44 0.42 4.37", "O -0.46 -0.77 5.15", "La -0.49 -3.03 4.47", "La 3.43 3.76 4.42", "La -2.26 2.46 1.44"], "next_state_found": {"method": "HSE06", "higher_by_eV": {"HSE06": 0.19}, "net_spin_μB": 0, "structure": "One Ge lies 0.86 Å from a 7-fold site of La, with 3 O at 1.90 to 1.98 Å and 1 La at 3.23 Å. A 7-fold site of La is empty, 3.30 Å from the Ge. Of the host's other atoms, these have drawn together: O–La from 3.67 to 2.59 Å and O–La from 3.67 to 2.63 Å."}}, {"method": "HSE06", "charge": -5, "stable_for_fermi_levels_eV": null, "net_spin_μB": 1, "structure": "One Ge lies 0.77 Å from a 7-fold site of La, with 2 O at 1.91 to 1.96 Å. A 7-fold site of La is empty, 3.30 Å from the Ge. Of the host's other atoms, these have drawn together: O–La from 3.67 to 2.81 Å. Its largest moments, in μB, are 0.49 on Ge.", "energy_eV": {"HSE06": 8243.469}, "of_which_Kumagai_Oba_correction_eV": 3.041}, {"method": "HSE06", "charge": -6, "stable_for_fermi_levels_eV": [4.89, 5.31], "net_spin_μB": 0, "structure": "One Ge lies between the sites, with 2 O at 2.00 to 2.05 Å and 2 La at 3.11 to 3.23 Å. A 7-fold site of La is empty, 3.78 Å from the Ge. A 7-fold site of La is empty, 1.09 Å from the Ge. The two empty sites are 3.77 Å apart. Of the host's other atoms, these have drawn together: O–La from 3.67 to 2.63 Å and O–La from 3.67 to 2.61 Å.", "energy_eV": {"HSE06": 8247.918}, "of_which_Kumagai_Oba_correction_eV": 4.05, "nearest_atoms": ["Ge -0.13 0.88 1.04", "O -0.93 2.64 1.48", "O 1.16 1.68 -0.35", "O -1.09 0.16 -2.72", "O 3.13 0.26 -2.77", "O 1.04 -3.47 -2.85", "O -3.06 -1.12 1.81", "O 1.51 -1.26 1.57", "O 3.42 -2.39 -0.62", "O -3.28 1.44 -0.53", "La 1.19 3.70 1.06", "O -1.22 -2.71 -0.53", "La 3.04 0.28 0.98", "O 1.05 -1.00 -5.36", "O -0.99 0.12 4.33", "La -0.90 2.26 -1.91", "La -0.86 2.44 3.97", "La 1.09 -0.87 3.84", "La 0.93 -3.26 0.86", "La -2.77 -1.12 -1.94", "O 3.16 2.56 1.67", "La -0.98 0.11 -5.03"], "next_state_found": {"method": "HSE06", "higher_by_eV": {"HSE06": 0.03}, "net_spin_μB": 0, "structure": "One Ge lies between the sites, with 2 O at 1.98 to 2.06 Å and 2 La at 3.12 to 3.22 Å. A 7-fold site of La is empty, 1.03 Å from the Ge. A 7-fold site of La is empty, 4.54 Å from the Ge. The two empty sites are 3.77 Å apart. Of the host's other atoms, these have drawn together: O–La from 3.67 to 2.61 Å and O–La from 3.67 to 2.62 Å."}}, {"method": "HSE06", "charge": -7, "stable_for_fermi_levels_eV": null, "net_spin_μB": 1, "structure": "One Ge lies between the sites, with 2 O at 1.99 to 2.01 Å and 2 La at 2.99 to 3.14 Å. A 7-fold site of La is empty, 1.74 Å from the Ge. A 7-fold site of La is empty, 2.13 Å from the Ge. The two empty sites are 3.77 Å apart. Of the host's other atoms, these have drawn together: O–La from 3.67 to 2.58 Å, O–La from 3.67 to 2.67 Å and O–La from 3.67 to 2.71 Å. Of the host's other atoms, these have drawn apart: La–O from 2.45 to 3.88 Å. Its largest moments, in μB, are 0.15 on La and 0.15 on La.", "energy_eV": {"HSE06": 8253.97}, "of_which_Kumagai_Oba_correction_eV": 5.112}, {"method": "HSE06", "charge": -8, "stable_for_fermi_levels_eV": null, "net_spin_μB": 0, "structure": "One Ge lies between the sites, with 2 O at 1.98 Å and 2 La at 3.00 to 3.15 Å. A 7-fold site of La is empty, 1.70 Å from the Ge. A 7-fold site of La is empty, 2.18 Å from the Ge. The two empty sites are 3.77 Å apart. Of the host's other atoms, these have drawn together: O–La from 3.67 to 2.56 Å, O–La from 3.67 to 2.65 Å and O–La from 3.67 to 2.69 Å. Of the host's other atoms, these have drawn apart: La–O from 2.45 to 3.89 Å.", "energy_eV": {"HSE06": 8259.565}, "of_which_Kumagai_Oba_correction_eV": 6.176}], "search": {"charges_tried": [-8, -7, -6, -5, -4, -3, -2, -1, 0, 1, 2], "r2SCAN_relaxations_in_the_small_cell": 729, "r2SCAN_relaxations_in_the_main_cell": 92, "HSE06_relaxations": 63}, "host_crystal": {"lattice": "relaxed in r²SCAN", "primitive_cell_Å": ["3.9357 0.0000 0.0000", "-1.9679 3.4085 0.0000", "0.0000 0.0000 6.1240"], "atoms_Å": ["La 0.0000 2.2723 1.5072", "La 1.9679 1.1362 4.6168", "O 0.0000 0.0000 0.0000", "O 0.0000 2.2723 3.9570", "O 1.9679 1.1362 2.1670"], "static_permittivity_in_r2SCAN_xx_yy_zz": [25.8, 25.8, 26.6], "supercells": {"small": {"atoms": 70, "nearest_image_Å": 10.4}, "main": {"atoms": 120, "nearest_image_Å": 13.6, "matrix": [[2, 4, 0], [2, -2, 0], [-1, -2, -2]], "k_point": [0.397, -0.188, -0.208]}, "large": {"atoms": 240, "nearest_image_Å": 17}}}, "notes_on_the_results": {"notes_with_values_in_HSE06_unless_they_name_another_method": ["Ge_La–v_La(+1) has more of the host's atoms off their sites than at -2, so its further carriers may be held by the rearranged host as much as by the defect.", "Ge_La–v_La(0) has more of the host's atoms off their sites than at -2, so its further carriers may be held by the rearranged host as much as by the defect.", "Ge_La–v_La(-4) has more of the host's atoms off their sites than at -2, so its further carriers may be held by the rearranged host as much as by the defect.", "Ge_La–v_La(-4) fits a point charge poorly, so its correction may be off by 0.2 eV, by a rough estimate.", "Ge_La–v_La(-6) has more electrons than such parts usually hold, near the conduction band, so some may be the host's own.", "Ge_La–v_La(-6) has a charge correction of 4.0 eV, so its energy is less sure.", "Ge_La–v_La(-6) fits a point charge poorly, so its correction may be off by 0.3 eV, by a rough estimate.", "In r²SCAN, at some Fermi levels, the atoms of Ge_La–v_La are lower as another defect of charge +2, which isn't counted. There: One O lies between the sites, with 1 Ge at 1.77 Å, 3 La at 2.55 to 2.83 Å and 8 O at 2.80 to 3.17 Å. One O lies 0.95 Å from a 7-fold site of La, with 2 O at 1.45 Å and 1 La at 2.63 Å. One O lies between the sites, with 1 O at 1.45 Å and 3 La at 2.59 to 2.81 Å. One Ge lies 0.31 Å from a 7-fold site of La, with 4 O at 1.77 to 1.81 Å. A 4-fold site of O is empty, 1.28 Å from the O, 1.83 Å from the O and 1.83 Å from the O. A 4-fold site of O is empty, 3.10 Å from the O, 2.69 Å from the O and 3.75 Å from the O. A 4-fold site of O is empty, 3.88 Å from the O, 2.57 Å from the O and 1.77 Å from the O.", "Ge_La–v_La(-8) has a state in which atoms of the host have left their sites, which isn't counted, whether the host or a guest holds the further electrons. It would lie under the more positive charges for a Fermi level above 4.98 eV.", "Ge_La–v_La(-7) has a state in which atoms of the host have left their sites, which isn't counted, whether the host or a guest holds the further electrons. It would lie under the more positive charges for a Fermi level above 4.94 eV.", "Ge_La–v_La(-6) has a state in which atoms of the host have left their sites, which isn't counted, whether the host or a guest holds the further electrons. It would lie under the more positive charges for a Fermi level above 4.72 eV. The state that is given lies 0.36 eV above it.", "Ge_La–v_La(+2) has a state in which atoms of the host have joined or left their sites to take the further holes, which isn't counted. It would lie under the less positive charges for a Fermi level below 1.07 eV.", "Ge_La(-5) has a state in which atoms of the host have left their sites, which isn't counted, whether the host or a guest holds the further electrons. It would lie under the more positive charges for a Fermi level above 4.60 eV.", "Ge_La(-4) has a state in which atoms of the host have left their sites, which isn't counted, whether the host or a guest holds the further electrons. It would lie under the more positive charges for a Fermi level above 4.56 eV.", "v_La(0) has more of the host's atoms off their sites than at -3, so its further carriers may be held by the rearranged host as much as by the defect.", "v_La(-1) has more of the host's atoms off their sites than at -3, so its further carriers may be held by the rearranged host as much as by the defect.", "v_La(+1) has a state in which atoms of the host have joined or left their sites to take the further holes, which isn't counted. It would lie under the less positive charges for a Fermi level below 1.19 eV.", "In HSE06 the host traps a hole by itself, 0.28 eV from the band's edge, so a further one that a defect holds no more than 0.05 eV deeper isn't counted."]}, "run_times": ["search of many r²SCAN relaxations, four at a time, in the small cell, 16 runs (69 to 70 atoms): 953 to 4,199 s each on 16 vCPUs (AMD EPYC, Intel Xeon).", "r²SCAN relaxation, in the main cell, 96 runs: 55 to 760 s each on 8 vCPUs (AMD EPYC, Intel Xeon).", "HSE06 band edges, in the primitive cell (5 atoms): 10 s on 32 vCPUs (AMD EPYC).", "r²SCAN band edges, in the primitive cell, 2 runs (5 atoms): 4 to 11 s each on 32 vCPUs (AMD EPYC).", "HSE06 relaxation, in the main cell, 64 runs: 6 to 760 s each on one H100.", "r²SCAN relaxation, in the large cell, 6 runs: 5 to 12 s each on one H100.", "PBE0 relaxation, in the main cell, 6 runs: 5 to 10 s each on one H100.", "PBE0 band edges, in the primitive cell (5 atoms): 8 s on 32 vCPUs (AMD EPYC)."]}